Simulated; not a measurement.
{"formula": "Cu3Al", "space_group": "Fm-3m", "property": "barrier to an atom's migration", "of": {"atom": "Cu", "mechanism": "interstitial", "path": "the easiest"}, "method": {"name": "a search for hops in the learned potential PET-MAD, which gave no path to be calculated in r²SCAN", "program": "UPET 0.3.1 and ASE 3.30", "known_error": "For self-interstitials in our tests, plain r²SCAN was within 0.06 eV of the measured barrier in four pure metals, and 0.8 eV above it in platinum."}, "notes": ["Within one search, any second potential only recalculates the energies, with no atom moved, and its figures aren't given here.", "The remaining notes are on the crystal's structure and ground state.", "A real form can lie above another if it is made at high pressure or temperature. DFT can also misrank two forms, as r²SCAN puts rutile above anatase, and hcp Co above bcc."], "structure": {"cell": {"a": 5.782}, "sites": [["Cu", "4a", 0, 0, 0], ["Cu", "8c", 0.25, 0.25, 0.25], ["Al", "4b", 0.5, 0.5, 0.5]], "relaxed_in": "r²SCAN", "starting_structure": "a calculated one from the Materials Project"}, "values": {"barrier_eV": null}, "ground_state": {"method": "r²SCAN", "program": "dft", "energy_above_hull_meV_per_atom": 17, "magnetic_order": "none"}, "notes_on_the_results": {"notes": ["No barrier is given, since in the learned potential PET-MAD the atoms round the interstitial rearrange too far for it to be followed from site to site, which can be a sign that the crystal itself is unstable. That rests on structures that the potential relaxed and DFT didn't.", "The remaining notes are on the crystal's structure and ground state.", "The crystal lies 17 meV per atom above another structure of this formula, one from the Materials Project in space group Pmmn."]}, "run_times": {"this_property": ["The learned potential PET-MAD, relaxations and nudged elastic bands for an interstitial's hops, unfinished (65 atoms): 77 s on 16 vCPUs (AMD EPYC)."]}}